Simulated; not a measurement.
{"material": "Pm-3m ScPt₃(110) on I4₁md TaP(001)", "family": "joints between two conductors", "design": {"substrate": "TaP", "film": "ScPt3", "fit": 1}, "method": "One abrupt interface between two stoichiometric slabs in vacuum, at 0 K, with the film strained to the substrate. Indices are on the axes of each space group's standard setting. Each crystal was relaxed beforehand in r²SCAN+rVV10 in VASP. The learned potential PET-MAD ranked its faces and endings, and with D3 chose the arrangement, and but for magnetic metals and some other magnets set the film's thinning and inner displacements and each slab's far face, which DFT holds as they are. On earlier builds of our DFT code (PAW, 480 eV, dipole correction), r²SCAN+rVV10 first relaxed up to 6 Å on each side of the interface, and the same atoms of each slab alone, for up to three pairs of endings. The reported pair is the one that then had the highest work of separation less the cost of its two cuts, which is the potential's less what the bare slabs gain in DFT. The (001) of TaP is cut with its metal outermost. Wherever its bare slab's outer plane isn't yet wholly of P, the method starts that slab again with its outer bilayer slid and turned over, so that each Ta lies over an atom of P in the next bilayer, and each P over one of Ta. The film is then joined to the substrate again. PET-MAD, with D3, tries 48 placings of the two relaxed slabs as rigid bodies, and r²SCAN+rVV10 relaxes the best. That cell ends 0.18 J/m² above the first, so the first is reported. In the reported joined cell, TaP's outer plane is still wholly of Ta. The other bare slab is the search's own, and may not be its lowest.", "check_against_measurements": {"summary": "The works were compared with published values for 30 pairs. The 6 pairs of solid elements, whose values rest on estimated surface energies, were 0.27 J/m² off (root mean square), but the 24 of a metal on a carbide, nitride or boride, mostly measured as liquid drops and then raised by 28% (the median by which the solid metals' calculated surface energies exceed their liquids' measured surface tensions), were 1.3 J/m² too high on average, and their differences hardly beat predicting none (1.15 against 1.26 J/m²). The work functions of 41 faces, nearly all of elements, were 0.31 eV off, and 0.11 eV too low on average. Works between other compounds, and the distance, are unchecked. About a fifth of the library was added after this comparison: most of its magnets, ordered alloys and semimetals, every crystal of over 24 atoms, and those with Pr, Nd or a noble gas.", "properties": {"work of separation": {"bar": "missed, with an error in a change of 1.18 J/m², against a bar of 0.45 and 1.44 for predicting no change", "least_change_taken_as_resolved": "1.45 J/m²"}, "contact potential": {"bar": "missed, with an error in a change of 0.41 eV, against a bar of 0.30 and 0.82 for predicting no change", "least_change_taken_as_resolved": "0.45 eV"}}}, "warnings": ["Nothing tests how far the two crystals would react in time, or whether this interface could be grown. Other faces, endings or oxygen contents can give very different values."], "caution": "Some of these results are doubtful; see the notes after them.", "substrate": {"formula": "TaP", "space_group": "I4_1md", "lattice_lengths_A": [3.318, 3.318, 11.35], "face": "(001)", "cells_in_the_ending": 1, "outer_planes_before_relaxing": "Ta, P at 0.9 Å, Ta at 2.8 Å", "on_the_relaxed_bare_face": "each element's outermost atom lies at a depth of 0.0 Å for P and 0.9 Å for Ta", "bare_work_function_eV": 4.45}, "film": {"formula": "ScPt3", "space_group": "Pm-3m", "lattice_lengths_A": [3.973, 3.973, 3.973], "face": "(110)", "cells_in_the_ending": 1, "outer_planes_before_relaxing": "Pt₂, ScPt at 1.4 Å, Pt₂ at 2.8 Å", "on_the_relaxed_bare_face": "each element's outermost atom lies at a depth of 0.0 Å for Pt and 1.3 Å for Sc", "note": "The lattice lengths are the unstrained crystal's, and the bare levels the strained film's.", "bare_work_function_eV": 4.86}, "fit": "3 cells of ScPt₃(110) on 6 of TaP(001), with [1-11] along [010], in 66.0 Å² and 120 atoms; the film is strained by +2.3% and −3.6% in the plane and +0.9% along its normal", "values": {"work_of_separation_J_per_m2": 3.34, "shortest_distance_across_A": 2.41, "contact_potential_eV": 0.41}, "standard_errors": {}, "definitions": {"work_of_separation_J_per_m2": "The energy to part the interface into two relaxed slabs, with the film still strained.", "shortest_distance_across_A": "The shortest distance between an atom of the substrate and one of the film.", "contact_potential_eV": "The film's work function less the substrate's, on the bare faces that join."}, "search": ["the learned potential PET-MAD, with D3's dispersion, relaxed 32 placings of 2 pairs of endings, and has a work of separation of 5.13 J/m² for this one, against its own bare slabs", "TaP ends, before relaxing and in one cell of its face, in Ta, P at 0.9 Å, Ta at 2.8 Å", "ScPt₃ ends, before relaxing and in one cell of its face, in Pt₂, ScPt at 1.4 Å, Pt₂ at 2.8 Å"], "other_endings": [], "bonding": "shortest distance across 2.41 Å (Pt–Ta, the film's atom first); contacts within 1.17 times their covalent radii and 0.7 Å of both atoms' shortest: Pt–Ta 19.7 per nm² at 2.41–3.40 Å, Pt–P 1.5 per nm² at 2.70 Å", "structure": {"cell_A": [[6.635, 0.0, 0.0], [0.0, 9.953, 0.0], [0.0, 0.0, 40.32]], "symbols": "P Ta P Ta P Ta P Ta P Ta P Ta P Ta P Ta P Ta P Ta P Ta P Ta P Ta P Ta P Ta P Ta P Ta P Ta P Ta P Ta P Ta P Ta P Ta P Ta P Ta P Ta P Ta P Ta P Ta P Ta Sc Pt Pt Pt Sc Pt Pt Pt Sc Pt Pt Pt Sc Pt Pt Pt Sc Pt Pt Pt Sc Pt Pt Pt Sc Pt Pt Pt Sc Pt Pt Pt Sc Pt Pt Pt Sc Pt Pt Pt Sc Pt Pt Pt Sc Pt Pt Pt Sc Pt Pt Pt Sc Pt Pt Pt Sc Pt Pt Pt", "substrate_atoms": 60, "positions_from_the_learned_potential_A": [[1.66, 1.65, 6.71], [0.01, 9.94, 7.63], [0.0, 1.65, 9.57], [1.66, 9.94, 10.53], [0.0, 0.0, 12.41], [1.66, 1.66, 13.35], [1.66, 0.01, 15.24], [0.01, 1.66, 16.18], [1.65, 1.68, 18.09], [3.35, 3.34, 18.95], [1.66, 4.96, 6.71], [0.01, 3.3, 7.63], [0.0, 4.97, 9.57], [1.66, 3.31, 10.53], [0.0, 3.32, 12.41], [1.66, 4.98, 13.35], [1.65, 3.32, 15.25], [6.62, 4.98, 16.17], [1.62, 5.0, 18.1], [3.32, 6.65, 19.07], [1.66, 8.28, 6.71], [0.01, 6.62, 7.63], [0.0, 8.28, 9.57], [1.66, 6.63, 10.53], [0.0, 6.64, 12.41], [1.66, 8.29, 13.35], [1.65, 6.62, 15.24], [0.01, 8.3, 16.14], [1.67, 8.3, 18.06], [3.36, 0.01, 18.85], [4.98, 1.65, 6.71], [3.32, 9.94, 7.63], [3.32, 1.65, 9.57], [4.98, 9.94, 10.53], [3.32, 0.0, 12.41], [4.98, 1.66, 13.35], [4.98, 0.01, 15.24], [3.32, 1.67, 16.17], [5.02, 1.67, 18.07], [6.6, 3.33, 19.04], [4.98, 4.96, 6.71], [3.32, 3.3, 7.63], [3.32, 4.97, 9.57], [4.98, 3.31, 10.53], [3.32, 3.32, 12.41], [4.98, 4.98, 13.35], [4.97, 3.32, 15.25], [3.3, 4.98, 16.19], [4.95, 5.0, 18.06], [6.56, 6.7, 18.84], [4.98, 8.28, 6.71], [3.32, 6.62, 7.63], [3.32, 8.28, 9.57], [4.98, 6.63, 10.53], [3.32, 6.64, 12.41], [4.98, 8.29, 13.35], [4.96, 6.63, 15.24], [3.29, 8.29, 16.13], [4.94, 8.32, 17.98], [0.01, 9.91, 19.02], [4.86, 5.64, 33.61], [2.65, 7.3, 33.52], [0.42, 6.47, 32.37], [4.88, 8.13, 32.37], [2.65, 7.3, 30.85], [4.86, 5.64, 30.9], [4.87, 8.13, 29.46], [0.43, 6.46, 29.46], [4.86, 5.64, 28.06], [2.65, 7.3, 28.06], [0.44, 6.47, 26.64], [4.86, 8.13, 26.64], [2.66, 7.3, 25.23], [4.86, 5.64, 25.22], [4.87, 8.12, 23.81], [0.46, 6.48, 23.89], [4.87, 5.66, 22.33], [2.73, 7.33, 22.35], [0.54, 6.39, 21.16], [4.88, 8.22, 20.73], [0.44, 8.96, 33.61], [4.87, 0.66, 33.52], [2.63, 9.78, 32.37], [0.46, 1.5, 32.37], [4.86, 0.66, 30.85], [0.44, 8.96, 30.9], [0.45, 1.49, 29.46], [2.64, 9.78, 29.46], [0.44, 8.96, 28.06], [4.86, 0.66, 28.06], [2.65, 9.78, 26.64], [0.44, 1.49, 26.64], [4.86, 0.66, 25.21], [0.43, 8.96, 25.24], [0.43, 1.48, 23.83], [2.65, 9.77, 23.86], [0.37, 8.89, 22.41], [4.83, 0.62, 22.37], [2.47, 9.79, 21.13], [0.36, 1.56, 21.05], [2.65, 2.32, 33.61], [0.44, 3.98, 33.52], [4.84, 3.15, 32.37], [2.67, 4.81, 32.37], [0.44, 3.98, 30.85], [2.65, 2.32, 30.9], [2.66, 4.81, 29.46], [4.86, 3.15, 29.46], [2.65, 2.32, 28.06], [0.44, 3.98, 28.06], [4.86, 3.15, 26.64], [2.65, 4.81, 26.64], [0.45, 3.97, 25.23], [2.65, 2.32, 25.23], [2.67, 4.82, 23.83], [4.86, 3.15, 23.84], [2.64, 2.3, 22.4], [0.46, 3.98, 22.43], [4.86, 3.13, 21.09], [2.67, 4.83, 21.01]], "relaxed_positions_A": [[1.66, 1.65, 6.71], [0.01, 9.94, 7.63], [0.0, 1.65, 9.57], [1.66, 9.94, 10.53], [0.0, 0.0, 12.41], [1.66, 1.66, 13.35], [1.66, -0.0, 15.24], [0.01, 1.66, 16.19], [1.66, 1.69, 18.09], [3.34, 3.3, 19.03], [1.66, 4.96, 6.71], [0.01, 3.3, 7.63], [0.0, 4.97, 9.57], [1.66, 3.31, 10.53], [0.0, 3.32, 12.41], [1.66, 4.98, 13.35], [1.66, 3.32, 15.24], [6.63, 4.98, 16.19], [1.63, 4.96, 18.12], [3.3, 6.61, 19.15], [1.66, 8.28, 6.71], [0.01, 6.62, 7.63], [0.0, 8.28, 9.57], [1.66, 6.63, 10.53], [0.0, 6.64, 12.41], [1.66, 8.29, 13.35], [1.66, 6.63, 15.24], [0.0, 8.29, 16.18], [1.69, 8.29, 18.1], [3.35, 0.06, 18.91], [4.98, 1.65, 6.71], [3.32, 9.94, 7.63], [3.32, 1.65, 9.57], [4.98, 9.94, 10.53], [3.32, 0.0, 12.41], [4.98, 1.66, 13.35], [4.98, -0.0, 15.24], [3.32, 1.66, 16.17], [5.04, 1.67, 18.09], [6.6, 3.32, 19.12], [4.98, 4.96, 6.71], [3.32, 3.3, 7.63], [3.32, 4.97, 9.57], [4.98, 3.31, 10.53], [3.32, 3.32, 12.41], [4.98, 4.98, 13.35], [4.98, 3.32, 15.24], [3.3, 4.97, 16.21], [4.95, 4.98, 18.1], [6.59, 6.67, 18.92], [4.98, 8.28, 6.71], [3.32, 6.62, 7.63], [3.32, 8.28, 9.57], [4.98, 6.63, 10.53], [3.32, 6.64, 12.41], [4.98, 8.29, 13.35], [4.97, 6.64, 15.25], [3.32, 8.3, 16.19], [4.96, 8.31, 18.09], [0.05, 9.92, 19.07], [4.85, 5.64, 33.69], [2.65, 7.3, 33.59], [0.41, 6.47, 32.45], [4.88, 8.13, 32.45], [2.64, 7.3, 30.92], [4.85, 5.64, 30.98], [4.86, 8.13, 29.54], [0.42, 6.47, 29.53], [4.85, 5.64, 28.14], [2.64, 7.3, 28.14], [0.43, 6.47, 26.72], [4.85, 8.13, 26.72], [2.65, 7.3, 25.31], [4.85, 5.65, 25.29], [4.85, 8.13, 23.86], [0.45, 6.49, 23.95], [4.87, 5.65, 22.41], [2.71, 7.35, 22.41], [0.58, 6.37, 21.23], [4.84, 8.23, 20.79], [0.43, 8.96, 33.69], [4.86, 0.67, 33.59], [2.62, 9.79, 32.45], [0.45, 1.5, 32.45], [4.85, 0.66, 30.92], [0.43, 8.96, 30.98], [0.44, 1.5, 29.54], [2.64, 9.79, 29.53], [0.43, 8.96, 28.14], [4.85, 0.66, 28.14], [2.64, 9.79, 26.72], [0.43, 1.49, 26.72], [4.85, 0.67, 25.29], [0.42, 8.97, 25.31], [0.42, 1.49, 23.9], [2.63, 9.78, 23.94], [0.37, 8.9, 22.47], [4.83, 0.62, 22.46], [2.48, 9.8, 21.19], [0.36, 1.55, 21.11], [2.64, 2.33, 33.69], [0.43, 3.98, 33.59], [4.83, 3.15, 32.45], [2.66, 4.82, 32.45], [0.43, 3.98, 30.92], [2.64, 2.33, 30.98], [2.65, 4.82, 29.54], [4.85, 3.15, 29.53], [2.64, 2.32, 28.14], [0.43, 3.98, 28.14], [4.85, 3.15, 26.72], [2.64, 4.81, 26.72], [0.43, 3.98, 25.31], [2.64, 2.33, 25.31], [2.65, 4.82, 23.88], [4.85, 3.15, 23.91], [2.62, 2.28, 22.48], [0.46, 3.97, 22.48], [4.85, 3.12, 21.15], [2.69, 4.81, 21.07]], "largest_force_eV_per_A": 0.05}, "notes_on_the_results": {"warnings": ["TaP has few states at its Fermi level, which its faces, strain or doping can therefore move, and it's calculated without spin–orbit coupling.", "Alone, the slab of TaP has rearranged, moving an atom of Ta by 2.0 Å. Its bare levels are that slab's, and the work is measured against it.", "The new slab is one more start, and not a search of the face's reconstructions, and the second joined cell is one more placing. A lower joined cell would have a higher work, and could have another line-up and dipole. The comparison with measurements had each search's own bare slabs and joined cell, so it doesn't test a work that is found this way."]}, "run_times": ["structure search with the learned potential PET-MAD and D3 (120 atoms): 141 s on 16 vCPUs (AMD EPYC).", "r²SCAN+rVV10 relaxation of a slab in our DFT code, 3 runs (60 to 120 atoms): 66 to 561 s each on 16 vCPUs (Intel Xeon).", "r²SCAN+rVV10 single point of a slab in our DFT code (120 atoms): 379 s on 60 vCPUs (Intel Xeon).", "r²SCAN+rVV10 single point of a slab in our DFT code, 2 runs (60 atoms): 162 to 440 s each on 16 vCPUs (Intel Xeon).", "r²SCAN+rVV10 single point of a slab in our DFT code, 2 runs (120 atoms): 854 to 967 s each on 60 vCPUs (AMD EPYC).", "r²SCAN+rVV10 single point of a slab in our DFT code, 2 runs (60 atoms): 140 to 331 s each on 16 vCPUs (AMD EPYC, Intel Xeon).", "r²SCAN+rVV10 single point of a slab in our DFT code (60 atoms): 118 s on 32 vCPUs (AMD EPYC).", "r²SCAN+rVV10 relaxation of a slab in our DFT code (60 atoms): 204 s on 16 vCPUs (AMD EPYC).", "search of a film's placings with the learned potential PET-MAD and D3 (120 atoms): 78 s on 16 vCPUs (AMD EPYC).", "r²SCAN+rVV10 relaxation of a slab in our DFT code (120 atoms): 387 s on 32 vCPUs (AMD EPYC)."]}